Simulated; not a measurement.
{"formula": "YFeO3", "space_group": "Pnma", "property": "the band gap in LAK, TASK, mTASK or HLE17, semilocal stand-ins for a hybrid", "method": {"name": "a meta-GGA made for gaps, starting from the crystal as relaxed in r²SCAN+U (U = 2.5 eV on Fe)", "program": "VASP 6.6.1", "settings": {"functional": "LAK"}, "run_in": "LAK", "in_general": "Each meta-GGA is self-consistent on the ground state's structure and magnetic order, without spin–orbit coupling. Against measured gaps, our mean signed errors for s–p semiconductors and for insulators over 4.5 eV were: TASK +0.1 and −0.5 eV, mTASK +0.4 and +0.5, LAK −0.2 and −2.4, HLE17 −0.3 and −1.7, and r²SCAN −0.6 and −2.5. All were low for oxides with empty d shells, and TASK averaged −0.7 in oxides and fluorides. VASP gives the levels, and our own scripts find the band edges. Any check in GPAW calls Libxc through a wrapper of our own for LAK and HLE17, and makes some of its PAW files afresh."}, "structure": {"cell": {"a": 5.601, "b": 7.629, "c": 5.285}, "sites": [["Y", "4c", 0.0687, 0.25, 0.4811], ["Fe", "4a", 0, 0, 0], ["O", "4c", 0.459, 0.25, 0.6127], ["O", "8d", 0.1958, 0.558, 0.6929]], "relaxed_in": "r²SCAN+U (U = 2.5 eV on Fe)", "starting_structure": "a measured one from the Crystallography Open Database"}, "values": {"band_gap_in_LAK_in_eV": 2.12, "excess_of_the_least_direct_gap_over_the_band_gap_in_LAK_in_eV": 0}, "notes_on_the_results": {"notes": ["Band gap in LAK, by VASP, on the structure and in the magnetic order that r²SCAN+U gave: 2.12 eV, direct, at the zone-boundary point k = (0, 0.5, 0.5). Here k is in the reciprocal axes of the conventional cell.", "Band gap in r²SCAN+U itself, by our DFT code in the ground state: 2.69 eV, direct, at the zone-boundary point k = (0, 0.5, 0.5).", "Moments within atomic spheres in LAK: Fe 3.89 μB (r²SCAN+U has 3.94)."]}, "run_times": {"this_calculation": ["VASP, LAK ground state and band-edge search, including its r²SCAN start (20 atoms, 36 k-points, spin-polarised): 33 min on 16 vCPUs (Intel Xeon)."]}}